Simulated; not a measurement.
{"material": "amorphous SiO₂/largely crystalline HfO₂ with an oxide layer of 75% Ho and 25% Gd", "family": "dipole layers between amorphous silica and largely crystalline hafnia", "design": {"dopant": "Ho", "codopant": "Gd", "share": 25}, "added_cations_1e14_per_cm2": {"Gd": 1.81, "Ho": 5.44}, "method": "Learned potentials made this structure. NEP89 quenched the two films, and PET-MAD relaxed them, and then, with every mass set to 25 u, melted the middle of the stack at 5000 K, held it at 3200 K for 4.5 ps, cooled it to 1400 K in 9 ps and then to 100 K, and relaxed it. r²SCAN in VASP at 420 eV (PAW, Γ point, dipole correction) then relaxed it for up to 12 steps, towards 0.12 eV/Å. Atoms tagged 0 stayed where the potentials put them, and those tagged 2 moved as one body. A threshold shift is the vacuum step of a blank, which is the same stack with a layer of HfO₂, less this stack's. The learned potential is poor for open 4f shells, so it melted Y in place of Gd, and only the DFT relaxation tells the two apart. There Gd is trivalent, with its 4f electrons held in the core, so their levels are left out of the gap. The learned potential is poor for open 4f shells, so it melted Y in place of Ho, and only the DFT relaxation tells the two apart. There Ho is trivalent, with its 4f electrons held in the core, so their levels are left out of the gap. Our DFT code has no PAW file of Eu, Gd or Yb with 4f in the core, so VASP calculated these cells. The undoped ones are our DFT code's.", "check_against_measurements": "This method missed its check: for six elements, differences between mean shifts were 0.32 V off, where 0.25 was allowed and predicting no change gives 0.44. That supports a large change's direction, and not its size. The other quantities are unchecked. Measured with Gd alone, in other stacks: about −0.35 V from a cap of unknown dose, though +0.11 V without the gate's silicon overlayer (Caraveo-Frescas et al., Applied Physics Letters, 2012). No measured shift was compared for Ho.", "limits": "There is no silicon channel, gate metal or fixed charge, and the layer was put at the interface by hand. The potentials have no explicit long-range electrostatics. PET-MAD's energies favour large dipoles more than r²SCAN's do, so it probably exaggerates differences between layers. The slab's free faces can set its gap. The melt's height is fixed by an assumed volume for each oxide, which the added thickness mostly repeats.", "note": "This is one small glass. Its step scatters from glass to glass by 0.6 to 1.2 V, depending on the layer, so only the mean of many is a prediction. A state's shares are of its weight inside VASP's PAW spheres, and another division would give other shares.", "caution": "Some of these results are doubtful; see the notes after them.", "zero_of_the_shifts": "The blank only adds HfO₂ to HfO₂, which should shift nothing, yet its vacuum step lies 0.26 ± 0.05 V from that of the stack with no layer, for an unknown cause. So the zero of these shifts is unsure by about that much, and those from the blank were mostly more negative than the measured ones. This layer's mean shift is negative from the blank and positive from the stack with no layer, so the calculation doesn't show which way it moves a threshold.", "threshold_shift_of_all_cells_V": {"mean": -0.245, "standard_error": 0.076, "cells": 127, "mean_from_the_stack_with_no_layer": 0.015}, "r2SCAN": {"vacuum_step_hafnia_less_silica_eV": -1.073, "slab_gap_eV": 4.542, "highest_filled_state_shares": {"Si": 0.0, "O": 0.95, "Hf": 0.05, "Ho": 0.0, "Gd": 0.0}, "lowest_empty_state_shares": {"Si": 0.0, "O": 0.15, "Hf": 0.8, "Ho": 0.05, "Gd": 0.0}, "threshold_shift_V": -1.009, "largest_force_left_eV_per_angstrom": 0.207, "dopants": {"Gd": {"effective_coordination_number": 5.41, "oxygen_bond_angstrom": 2.291, "share_of_its_oxygens_on_Si": 0.67, "share_of_its_oxygens_on_Hf": 0.5}, "Ho": {"effective_coordination_number": 5.17, "oxygen_bond_angstrom": 2.238, "share_of_its_oxygens_on_Si": 0.43, "share_of_its_oxygens_on_Hf": 0.61}}, "Si_O_Si_bridges": 41, "oxygens_on_one_Si": 14, "O_O_bonds": 0}, "structure_from_the_learned_potentials": {"cell_angstrom": [10.5, 10.5, 29.0], "elements": "Si Si Si O O Si O Si O O O O O Si O Si O Si O O O Si O O Si O O O O O Si Si Si O Si Si O Si O O O O Si O Si O O O O O Si Si O O O Si Si O O O Si O O Si O O O O O O O O Hf O O O Hf O O O O O O O O O O O Hf Hf O O O O Hf O Hf Hf Hf Hf Hf O O O O Hf O Hf O Hf Hf O O O O Hf O O Hf O Hf Hf Hf O O Hf Hf O Hf Hf O O O O Hf O O O O O O O O O Ho Ho O O Ho Ho Ho O O O O O O O Ho Gd O O O Gd", "tags": "10000010011110101010001000001111110011000001101000111111111011110110100012221221221222211111122111212121121212221121112221122111221221211122122111111111111111111111", "positions_angstrom": [[4.509, 5.184, 11.485], [4.351, 6.326, 8.753], [2.448, 8.462, 7.904], [2.838, 4.144, 6.064], [7.627, 9.33, 5.206], [5.653, 1.527, 7.653], [5.276, 0.592, 8.917], [7.677, 0.293, 5.901], [6.146, 0.677, 6.334], [2.332, 1.584, 14.958], [7.712, 2.489, 14.651], [3.949, 6.197, 10.314], [5.543, 8.221, 12.745], [7.079, 5.138, 6.006], [8.155, 9.684, 10.97], [1.261, 4.443, 6.314], [2.763, 2.436, 12.469], [0.442, 7.311, 6.255], [4.158, 9.538, 10.903], [1.574, 8.473, 6.52], [0.241, 3.421, 5.513], [9.214, 2.897, 5.829], [8.057, 7.352, 12.319], [8.537, 1.519, 5.17], [8.112, 7.9, 5.836], [5.745, 7.101, 8.594], [7.882, 7.853, 7.457], [10.353, 6.924, 7.705], [9.909, 4.262, 10.272], [1.094, 9.451, 14.104], [0.388, 7.276, 9.256], [8.436, 8.119, 10.906], [6.503, 6.882, 12.803], [1.131, 6.012, 9.932], [7.291, 6.694, 8.446], [4.309, 4.074, 6.742], [8.548, 1.594, 12.292], [8.866, 2.647, 13.548], [3.362, 9.729, 8.252], [4.557, 2.524, 7.055], [8.149, 4.062, 5.445], [8.451, 0.153, 7.318], [8.473, 1.536, 8.187], [9.992, 7.753, 10.566], [3.943, 0.0, 9.589], [7.405, 5.312, 7.598], [1.404, 8.495, 9.132], [3.285, 7.091, 7.818], [7.002, 2.208, 8.257], [9.685, 7.836, 5.402], [4.151, 9.034, 12.465], [9.092, 0.596, 11.117], [7.846, 6.97, 9.906], [4.484, 3.644, 10.878], [6.672, 6.23, 14.245], [1.718, 7.948, 13.912], [3.654, 0.591, 14.938], [8.997, 1.277, 9.665], [10.428, 2.824, 18.23], [4.376, 4.826, 8.177], [3.125, 2.727, 10.926], [6.034, 5.754, 11.739], [1.946, 3.539, 10.197], [0.8, 4.426, 9.527], [0.984, 4.418, 7.933], [3.145, 1.295, 10.134], [3.882, 10.331, 13.472], [9.368, 2.627, 7.427], [10.343, 2.207, 14.184], [7.318, 6.586, 5.272], [1.026, 5.926, 5.676], [5.529, 4.662, 5.817], [0.936, 9.805, 19.719], [3.783, 6.29, 22.008], [6.27, 1.044, 23.767], [3.783, 9.789, 22.009], [6.519, 2.771, 19.637], [6.312, 6.29, 21.81], [1.065, 6.286, 21.831], [5.23, 2.724, 18.078], [6.269, 4.541, 23.764], [3.47, 1.036, 23.828], [9.909, 9.613, 18.35], [8.71, 8.038, 23.83], [1.024, 4.536, 23.787], [6.27, 8.046, 23.76], [9.039, 2.783, 22.015], [2.258, 1.016, 19.787], [6.29, 9.801, 19.733], [0.711, 2.79, 16.125], [5.198, 8.001, 20.221], [9.762, 4.188, 16.248], [6.286, 7.97, 16.376], [6.312, 9.797, 21.806], [2.322, 6.287, 23.41], [5.143, 9.83, 18.153], [1.227, 6.147, 19.634], [9.16, 4.534, 18.264], [10.157, 1.035, 22.31], [9.2, 1.061, 18.301], [7.563, 9.788, 23.395], [0.369, 7.938, 20.227], [1.066, 9.788, 21.829], [5.282, 6.231, 18.066], [2.201, 9.276, 18.269], [2.321, 2.785, 23.41], [7.639, 4.635, 19.7], [10.154, 4.534, 22.313], [7.801, 10.499, 17.023], [7.562, 6.288, 23.397], [2.321, 9.787, 23.411], [9.039, 9.786, 22.013], [10.383, 4.547, 20.134], [7.885, 5.963, 17.36], [6.314, 2.786, 21.807], [1.319, 2.798, 19.704], [0.066, 6.015, 18.022], [5.111, 1.079, 20.176], [7.562, 2.784, 23.396], [3.47, 8.037, 23.826], [4.901, 4.539, 22.291], [3.884, 4.57, 18.297], [6.473, 6.366, 19.67], [1.067, 2.781, 21.828], [3.785, 2.788, 22.011], [8.117, 8.507, 17.201], [6.299, 5.988, 16.175], [2.474, 4.436, 19.867], [4.9, 8.041, 22.289], [4.902, 1.039, 22.29], [3.748, 5.178, 12.882], [1.026, 8.038, 23.787], [8.708, 4.534, 23.828], [3.407, 10.076, 16.156], [10.155, 8.037, 22.312], [7.532, 8.14, 19.14], [10.278, 1.054, 20.127], [9.678, 8.017, 16.098], [1.026, 1.039, 23.787], [8.712, 1.034, 23.829], [2.486, 2.932, 17.761], [9.04, 6.287, 22.018], [3.469, 4.539, 23.825], [2.765, 6.358, 18.28], [6.686, 1.802, 16.28], [3.554, 3.699, 14.417], [7.59, 0.912, 19.649], [7.889, 2.762, 17.934], [0.86, 9.467, 16.381], [3.728, 0.99, 18.255], [3.934, 8.132, 17.391], [2.899, 8.057, 12.787], [0.035, 0.935, 16.634], [4.822, 1.674, 15.177], [4.706, 4.697, 16.151], [2.143, 7.582, 15.49], [5.121, 4.538, 20.045], [0.089, 0.19, 11.435], [9.904, 5.642, 11.96], [1.23, 0.911, 13.041], [1.76, 4.354, 15.344], [9.039, 4.184, 13.096], [0.642, 6.776, 13.521], [0.347, 6.04, 15.749]]}, "structure_after_r2SCAN": {"cell_angstrom": [10.5, 10.5, 29.0], "elements": "Si Si Si O O Si O Si O O O O O Si O Si O Si O O O Si O O Si O O O O O Si Si Si O Si Si O Si O O O O Si O Si O O O O O Si Si O O O Si Si O O O Si O O Si O O O O O O O O Hf O O O Hf O O O O O O O O O O O Hf Hf O O O O Hf O Hf Hf Hf Hf Hf O O O O Hf O Hf O Hf Hf O O O O Hf O O Hf O Hf Hf Hf O O Hf Hf O Hf Hf O O O O Hf O O O O O O O O O Ho Ho O O Ho Ho Ho O O O O O O O Ho Gd O O O Gd", "tags": "10000010011110101010001000001111110011000001101000111111111011110110100012221221221222211111122111212121121212221121112221122111221221211122122111111111111111111111", "positions_angstrom": [[4.621, 4.943, 11.373], [4.351, 6.326, 8.753], [2.448, 8.462, 7.904], [2.838, 4.144, 6.064], [7.627, 9.33, 5.206], [5.653, 1.527, 7.653], [5.299, 0.582, 8.917], [7.677, 0.293, 5.901], [6.146, 0.677, 6.334], [2.589, 1.062, 14.798], [7.919, 2.274, 14.62], [4.001, 6.065, 10.322], [5.661, 7.847, 12.625], [7.079, 5.138, 6.006], [8.169, 9.576, 11.042], [1.261, 4.443, 6.314], [2.764, 2.275, 12.409], [0.442, 7.311, 6.255], [4.347, 9.227, 10.72], [1.574, 8.473, 6.52], [0.241, 3.421, 5.513], [9.214, 2.897, 5.829], [8.148, 7.122, 12.294], [8.537, 1.519, 5.17], [8.112, 7.9, 5.836], [5.745, 7.101, 8.594], [7.882, 7.853, 7.457], [10.353, 6.924, 7.705], [9.931, 4.04, 10.247], [1.256, 8.89, 13.882], [0.417, 7.191, 9.27], [8.496, 8.018, 10.94], [6.614, 6.507, 12.666], [1.083, 5.878, 9.954], [7.291, 6.694, 8.446], [4.309, 4.074, 6.742], [8.668, 1.546, 12.244], [9.155, 2.394, 13.595], [3.362, 9.729, 8.252], [4.557, 2.524, 7.055], [8.149, 4.062, 5.445], [8.451, 0.153, 7.318], [8.473, 1.536, 8.187], [10.037, 7.669, 10.58], [4.034, -0.136, 9.582], [7.405, 5.312, 7.598], [1.454, 8.401, 9.168], [3.285, 7.091, 7.818], [7.002, 2.208, 8.257], [9.685, 7.836, 5.402], [4.279, 8.621, 12.242], [9.122, 0.496, 11.087], [7.886, 6.934, 9.887], [4.5, 3.425, 10.719], [6.81, 5.685, 14.005], [1.912, 7.404, 13.649], [3.886, 0.06, 14.749], [8.961, 1.193, 9.653], [10.711, 2.035, 18.024], [4.376, 4.826, 8.177], [3.126, 2.55, 10.871], [6.19, 5.456, 11.497], [1.982, 3.344, 10.07], [0.818, 4.287, 9.512], [0.984, 4.418, 7.933], [3.15, 1.029, 10.258], [3.945, 9.912, 13.215], [9.368, 2.627, 7.427], [10.562, 1.666, 14.06], [7.318, 6.586, 5.272], [1.026, 5.926, 5.676], [5.529, 4.662, 5.817], [1.176, 8.986, 19.422], [4.081, 5.457, 21.716], [6.568, 0.211, 23.476], [4.081, 8.957, 21.718], [6.798, 1.971, 19.361], [6.611, 5.458, 21.519], [1.364, 5.453, 21.54], [5.532, 1.911, 17.8], [6.568, 3.709, 23.473], [3.769, 0.204, 23.536], [10.126, 8.828, 18.055], [9.008, 7.205, 23.539], [1.323, 3.704, 23.496], [6.568, 7.214, 23.469], [9.338, 1.95, 21.724], [2.504, 0.184, 19.476], [6.523, 8.985, 19.46], [1.07, 2.07, 16.006], [5.494, 7.177, 19.969], [10.026, 3.352, 16.075], [6.536, 7.217, 16.149], [6.61, 8.964, 21.515], [2.62, 5.455, 23.119], [5.328, 8.966, 17.926], [1.498, 5.347, 19.341], [9.448, 3.76, 18.026], [10.456, 0.202, 22.019], [9.465, 0.293, 18.029], [7.861, 8.956, 23.104], [0.621, 7.124, 19.937], [1.365, 8.956, 21.538], [5.585, 5.454, 17.812], [2.403, 8.449, 17.95], [2.62, 1.953, 23.119], [7.898, 3.865, 19.416], [10.453, 3.702, 22.022], [8.049, 9.811, 16.679], [7.861, 5.455, 23.106], [2.62, 8.955, 23.12], [9.338, 8.953, 21.722], [10.671, 3.749, 19.868], [8.2, 5.16, 17.024], [6.613, 1.954, 21.516], [1.62, 1.988, 19.448], [0.359, 5.216, 17.734], [5.382, 0.265, 19.895], [7.861, 1.952, 23.105], [3.768, 7.205, 23.535], [5.199, 3.707, 22.0], [4.168, 3.823, 18.058], [6.758, 5.598, 19.4], [1.365, 1.949, 21.537], [4.084, 1.956, 21.72], [8.333, 7.823, 16.901], [6.572, 5.238, 15.936], [2.743, 3.646, 19.586], [5.198, 7.208, 21.998], [5.201, 0.207, 21.999], [4.013, 4.852, 12.843], [1.324, 7.206, 23.496], [9.007, 3.702, 23.537], [3.694, 9.476, 15.912], [10.454, 7.205, 22.021], [7.774, 7.364, 18.826], [10.54, 0.227, 19.85], [9.85, 7.309, 15.777], [1.325, 0.206, 23.496], [9.011, 0.201, 23.538], [2.774, 2.143, 17.533], [9.338, 5.454, 21.727], [3.767, 3.706, 23.534], [3.082, 5.602, 18.059], [6.941, 1.173, 16.041], [3.77, 3.218, 14.241], [7.836, 0.078, 19.331], [8.187, 1.982, 17.727], [1.032, 8.699, 16.137], [4.02, 0.198, 18.005], [4.125, 7.368, 17.05], [3.045, 7.612, 12.486], [0.319, 0.197, 16.389], [5.116, 1.076, 14.898], [4.967, 3.978, 15.948], [2.37, 6.972, 15.187], [5.396, 3.716, 19.769], [0.109, 0.004, 11.296], [9.863, 5.404, 11.881], [1.464, 0.418, 12.841], [2.01, 3.736, 15.239], [9.507, 3.98, 13.341], [0.834, 6.266, 13.203], [0.369, 5.243, 15.337]]}, "notes_on_the_results": {"known_limit": "Where our DFT code holds a lanthanide's 4f shell in the core, it uses pslibrary's PAW files with an added f projector. That projector was set by agreement with VASP, so a repeat in VASP isn't wholly independent. "}, "run_times": ["melt and quench of 2 cells with the learned potential PET-MAD, 64 runs (164 atoms): 2,476 to 5,236 s each on 4 vCPUs (AMD EPYC, Intel Xeon).", "r²SCAN relaxation in VASP, 128 runs (164 atoms): 1,748 to 6,874 s each on 16 vCPUs (AMD EPYC, Intel Xeon).", "HSE06 single point in VASP, 4 runs (164 atoms): 1,313 to 2,103 s each on 16 vCPUs (AMD EPYC, Intel Xeon)."]}